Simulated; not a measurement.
{"formula": "Li2CdPb", "space_group": "F-43m", "property": "Bader charges", "method": {"name": "r²SCAN, with Bader's analysis of the density", "program": "our DFT code", "known_error": "In our tests on over 100 crystals, our DFT code's and VASP's mean charges of an element differed by 0.01 e in the median, and by about 0.3 e at most, in perchlorates, where our DFT code's match a calculation with all the electrons."}, "notes": ["A Bader charge is not an oxidation state: in a salt it's usually smaller, and in an alloy it also counts how the atoms share the space.", "Our own script averages the atoms' charges, and gives any maximum of the density on a bond between two like atoms of a non-metal or metalloid to those atoms.", "Electrons between the atoms, as in an electride, count as an atom's unless the density has a maximum there.", "The values leave out spin–orbit coupling."], "structure": {"cell": {"a": 6.917}, "sites": [["Li", "4a", 0, 0, 0], ["Li", "4c", 0.25, 0.25, 0.25], ["Cd", "4b", 0.5, 0.5, 0.5], ["Pb", "4d", 0.75, 0.75, 0.75]], "relaxed_in": "r²SCAN", "starting_structure": "a calculated one from the Materials Project"}, "values": {"mean_charges_e": {"Li": 0.87, "Cd": -0.45, "Pb": -1.29}, "mean_basin_volumes_Å3": {"Li": 4.3, "Cd": 30.6, "Pb": 43.6}}, "ground_state": {"method": "r²SCAN", "program": "our DFT code", "energy_above_hull_meV_per_atom": 11, "magnetic_order": "none"}, "run_times": {"this_property": ["Our DFT code, r²SCAN single point with Bader charges (4 atoms, 14×14×14 k-mesh): 10 s on 4 vCPUs (AMD EPYC)."]}}